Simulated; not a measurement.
{"formula": "RuAl", "space_group": "Pm-3m", "property": "relaxed structure and ground state", "method": {"name": "PBE", "program": "VASP 6.6.1", "in_general": "The crystal is relaxed with density functional theory in VASP, a plane-wave PAW code, using PBE, a GGA functional, with spin. DFT starts from a learned potential's guess (PET-MAD or PET-OMat) where that lies near the starting structure, and from the starting structure too where the guess goes far. A few collinear magnetic orders are tried wherever a moment survives, and the relaxation keeps the starting symmetry unless such an order lowers it. All this is at 0 K, for perfectly ordered crystals, without zero-point energy, spin–orbit coupling, a Hubbard U or long-range dispersion forces. VASP gives the energies, forces and stresses, and our own optimiser moves the atoms and the cell, with the stress corrected for the finite cutoff."}, "structure": {"cell": {"a": 3.004}, "sites": [["Ru", "1a", 0, 0, 0], ["Al", "1b", 0.5, 0.5, 0.5]], "relaxed_in": "PBE", "starting_structure": "a measured one from the Crystallography Open Database", "before_relaxation": {"space_group": "Pm-3m", "cell": {"a": 2.992}, "sites": [["Ru", "1a", 0, 0, 0], ["Al", "1b", 0.5, 0.5, 0.5]]}}, "values": {"volume_Å3_per_atom": 13.55, "density_g_per_cm3": 7.84, "formation_energy_eV_per_atom": -0.638, "band_gap_eV": 0.0, "magnetic_order": "none"}, "measured": ["Measured at an unlisted temperature: a = 2.992 Å (Acta Metallurgica 41, 863, 1993; COD 1527371). The relaxed volume is 1.2% larger."], "notes_on_the_results": {"notes": ["Relaxed RuAl: space group Pm-3m, 2 atoms in the primitive cell, 13.55 Å³ per atom, 7.84 g/cm³", "Neighbours: Ru has 8 Al at 2.60 Å and 6 Ru at 3.00 Å. Al has 8 Ru at 2.60 Å and 6 Al at 3.00 Å.", "Formation energy: −0.638 eV per atom, from hcp Ru (space group P6_3/mmc) and fcc Al (space group Fm-3m).", "Magnetism: no moments. No lower state came from starting with parallel or opposed spins.", "Band gap (PBE): none, so it is a metal. The density of states at the Fermi level, averaged over about 0.1 eV, is 0.83 per eV per atom."]}, "run_times": {"this_calculation": ["VASP, PBE single point, 7 runs (light settings): from 5 s (2 atoms, 1,458 k-points) to 28 s (4 atoms, 1,024 k-points, spin-polarised) on 16 vCPUs, summing to 1.7 min.", "The learned potential PET-OMat, finite-difference Hessian to precondition DFT's relaxation, 2 runs (2 atoms): 9 s each on 4 vCPUs.", "VASP, PBE relaxation, 2 runs (2 atoms, 2 steps): 11 s (2,048 k-points) and 15 s (4,000 k-points) on 16 vCPUs.", "VASP, PBE single point with band energies (2 atoms, 1,458 k-points, bands at 146 k-points): 11 s on 16 vCPUs (AMD EPYC).", "Together these used 39 vCPU-minutes."]}}